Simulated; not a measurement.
{"formula": "LaCuGa", "space_group": "C2/m", "property": "electric field gradients and quadrupole couplings", "method": {"name": "r²SCAN", "program": "dft", "known_error": "In our tests on 74 crystals, 83 quadrupole couplings of various elements lay typically 10% from the measured ones, and within 25% four times in five, though small ones can be far off."}, "notes": ["The gradients are for atoms at rest. Vzz is the tensor's principal value of largest size. A coupling is the size of eQVzz/h, for the isotope's tabulated quadrupole moment Q (Stone, IAEA, INDC(NDS)-0833, 2021)."], "caution": "Some of these results are doubtful; see the notes after them.", "values": {"sites": {"La": {"Vzz_1e21_V_per_m2": 6.52, "asymmetry": 0.18, "isotope": "139La", "quadrupole_coupling_size_MHz": 32.5, "highest_NQR_line_MHz": 6.94}, "Cu": {"Vzz_1e21_V_per_m2": 4.86, "asymmetry": 0.24, "Vzz_axis": "at 76° to its shortest bond (to Ga)", "isotope": "63Cu", "quadrupole_coupling_size_MHz": 25.8, "highest_NQR_line_MHz": 13.1}, "Ga": {"Vzz_1e21_V_per_m2": 4.89, "asymmetry": 0.23, "isotope": "69Ga", "quadrupole_coupling_size_MHz": 20.2, "highest_NQR_line_MHz": 10.2}}}, "structure": {"cell": {"a": 10.393, "b": 4.491, "c": 7.57, "beta": 132.98}, "sites": [["La", "4i", 0.0339, 0, 0.296], ["Cu", "4i", 0.3275, 0, 0.2766], ["Ga", "4i", 0.3375, 0, 0.8898]], "relaxed_in": "r²SCAN", "starting_structure": "a guess, made by putting other elements into another crystal's structure, and relaxing or resizing it with learned potentials"}, "ground_state": {"method": "r²SCAN", "program": "dft", "energy_above_hull_meV_per_atom": 29, "magnetic_order": "none"}, "notes_on_the_results": {"notes": ["By Löwdin's projections, Cu's d orbitals hold 9.69 electrons, and dxy + dx²−y² − (dxz + dyz)/2 − dz² is 0.00, with z along the axis of Vzz. These counts move charge from anions to cations, so they compare only between sites with like neighbours, and to about 0.03 electron. A positive imbalance makes Vzz more positive, but uneven p orbitals, which aren't counted, often outweigh it.", "At La and Ga, a coarser mesh of k-points may change the gradient by up to a quarter, or by 0.04 × 10²¹ V/m² where it is small."]}, "run_times": {"this_property": ["r²SCAN single point with electric field gradients, 2 runs (6 atoms): 15 s (1,440 k-points) and 29 s (3,072 k-points) on 16 vCPUs (AMD EPYC).", "r²SCAN single point (6 atoms, 768 k-points): 40 s on 4 vCPUs (AMD EPYC).", "Together these used 14 vCPU-minutes."]}}